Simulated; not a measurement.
{"formula": "Ca2MnPt2", "space_group": "Immm", "property": "relaxed structure and formation energy", "method": {"name": "r²SCAN", "program": "our DFT code", "known_error": "On magnetic metals in our tests, it missed measured formation enthalpies by 0.08 eV per atom and volumes by 2% on average. Its competing phases and elements may have used any of our builds. Put on one zero, their energies agreed within 0.13 meV per atom in nine of ten, but about one magnetic run in fifty ended in another state."}, "notes": ["A learned potential took the relaxation's first steps, and DFT finished it. No distortion of lower symmetry was looked for, except any that an order of spins or orbitals brings, so the crystal may be unstable against one.", "The values with spin–orbit coupling rest on a further run, with no atom moved and the spins started along c. All the others leave it out. In our tests on six compounds, our DFT code and VASP differed by 0.01 eV per atom on average in the coupling's effect on the formation energy.", "The hull is built from a list of measured and predicted phases of these elements, in the same method. Most of those were relaxed by a learned potential and then loosely by DFT, which in a few left the potential's cell as it was.", "In our tests the cohesive energies of 22 transition metals missed by 0.4 eV per atom on average, and a compound carries its elements' errors in proportion.", "The states at the Fermi level are averaged over about 0.1 eV.", "The formation energy is relative to fcc Ca, antiferromagnetic δ-Mn (lower in r²SCAN than its usual form) and fcc Pt.", "Our list of phases has no other structure of this formula, so none was compared.", "r²SCAN can give a metal moments that are too large, or that the real one lacks, and can choose the wrong order."], "caution": "Some of these results are doubtful; see the notes after them.", "values": {"formation_energy_eV_per_atom": -0.856, "energy_above_hull_meV_per_atom": 0, "cohesive_energy_eV_per_atom": 4.61, "band_gap_eV": 0.0, "states_at_fermi_level_per_eV_per_atom": 0.47, "unenhanced_sommerfeld_coefficient_mJ_per_K2_per_mol_of_atoms": 1.1, "density_g_per_cm3": 8.13, "volume_Å3_per_atom": 21.47, "magnetic_order": "antiferromagnetic", "kind_of_order_is_decided_in_this_method": true, "net_moment_μB_per_formula_unit": 0.0, "formation_energy_with_spin_orbit_eV_per_atom": -0.831, "band_gap_with_spin_orbit_eV": 0.0, "states_at_fermi_level_with_spin_orbit_per_eV_per_atom": 0.5, "dimensions_of_bonding": 3, "is_polar": false, "nearest_neighbours_Å": {"Mn–Pt": 2.61, "Ca–Pt": 3.04}, "neighbours": {"Ca": "6 Pt (2 at 3.04 and 4 at 3.09 Å), 4 Mn (2 at 3.35 and 2 at 3.40 Å) and 5 Ca (1 at 3.54 and 4 at 3.66 Å)", "Mn": "4 Pt at 2.61 Å and 8 Ca (4 at 3.35 and 4 at 3.40 Å) [icosahedron]", "Pt": "2 Mn at 2.61 Å, 2 Pt at 2.70 and 2.98 Å and 6 Ca (2 at 3.04 and 4 at 3.09 Å)"}, "lowest_mixture_of_other_formulas": [{"formula": "Ca3Pt2", "space_group": "R-3", "share_of_atoms": 0.5, "formation_energy_eV_per_atom": -0.911, "structure_is_from": "the Materials Project"}, {"formula": "Ca2MnPt3", "space_group": "R-3m", "share_of_atoms": 0.3, "formation_energy_eV_per_atom": -0.945, "structure_is_by_analogy": true}, {"formula": "Mn3Pt", "space_group": "I4/mmm", "share_of_atoms": 0.2, "formation_energy_eV_per_atom": -0.479, "structure_is_by_analogy": true}], "energy_above_that_mixture_meV_per_atom": -21}, "structure": {"cell": {"a": 4.281, "b": 5.681, "c": 8.827}, "sites": [["Ca", "4i", 0, 0, 0.2997], ["Mn", "2b", 0, 0.5, 0.5], ["Pt", "4g", 0, 0.2622, 0]], "relaxed_in": "r²SCAN", "before_relaxation": {"source": "a calculated one, made by putting other elements into a structure from the Materials Project or the Crystallography Open Database and relaxing it with the learned potential PET-OMat", "space_group": "Immm", "cell": {"a": 4.266, "b": 5.691, "c": 8.92}, "sites": [["Ca", "4i", 0, 0, 0.2999], ["Mn", "2b", 0, 0.5, 0.5], ["Pt", "4g", 0, 0.26, 0]]}}, "notes_on_the_results": {"notes": ["The relaxed crystal is itself among the listed phases, one from Alexandria.", "In its magnetic order, a distortion shifts atoms by up to 0.01 Å, which is averaged out in the structure that is given."]}, "run_times": {"relaxation_and_ground_state": ["Our DFT code, r²SCAN single point, 9 runs (spin-polarised): from 7 s (5 atoms, 96 k-points) to 54 s (5 atoms, 864 k-points) on 4 vCPUs, summing to 4.1 min.", "Our DFT code, r²SCAN single point, 4 runs (spin-polarised): from 10 s (10 atoms, 288 k-points, light settings) to 72 s (20 atoms, 256 k-points) on 16 vCPUs, summing to 2.2 min.", "Our DFT code, r²SCAN single point (20 atoms, 160 k-points, spin-polarised, light settings): 4 s on one H100 GPU.", "Our DFT code, r²SCAN relaxation (5 atoms, 432 k-points, spin-polarised, 5 steps): 28 s on 4 vCPUs (Intel Xeon 6975P-C).", "Our DFT code, r²SCAN relaxation, 2 runs (spin-polarised, 5 steps): 4 s (10 atoms, 192 k-points) and 4 s (20 atoms, 96 k-points) on one H100 GPU.", "Our DFT code, r²SCAN relaxation (10 atoms, 512 k-points, spin-polarised, 4 steps): 24 s on 16 vCPUs (AMD EPYC).", "Our DFT code, r²SCAN single point with band energies (20 atoms, 256 k-points, bands at 322 k-points, spin-polarised): 93 s on 16 vCPUs (AMD EPYC).", "Our DFT code, r²SCAN single point with density of states (20 atoms, 56 k-points, 448-point k-mesh for the density of states, spin-polarised): 4 s on one H100 GPU.", "Our DFT code, r²SCAN+SOC single point with density of states (20 atoms, 56 k-points, 448-point k-mesh for the density of states): 18 min on 16 vCPUs (AMD EPYC).", "Together these used 6.3 vCPU-hours and 17 s of an H100."]}}